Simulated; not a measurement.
{"formula": "Zr3Cr2Mn7", "space_group": "R-3m", "property": "plasma frequency and Fermi velocity", "method": {"name": "r²SCAN", "program": "The DFT code and BoltzTraP2 26.3.1", "known_error": "In our tests on 28 metals, its plasma frequencies missed the measured ones by 13% in the median and were mostly too high, most of all in the magnets Fe and FeSn, at 1.7 and 2.6 times the measured."}, "notes": ["BoltzTraP2 interpolated the bands from 290 irreducible k-points. The sums over the Fermi surface are at 300 K, without spin–orbit coupling. The plasma frequency is Drude's, unscreened. All electrons are taken to have one mean free path λ, which isn't calculated. Correlations that make electrons heavier are left out.", "These are the figures of the magnetic order that is given, and can change much with that order.", "The remaining notes are on the crystal's structure and ground state.", "r²SCAN puts the magnetic metals Cr, Fe and Co too low in energy beside many of their compounds, so one that has been made can seem unstable, most of all where that element is among its competing phases.", "r²SCAN can give a metal moments that are too large, or that the real one lacks, and can choose the wrong order.", "r²SCAN's large moments on Mn made several metals' volumes over 5% too large in our tests."], "structure": {"cell": {"a": 5.276, "c": 24.026}, "sites": [["Zr", "3a", 0, 0, 0], ["Zr", "6c", 0, 0, 0.1428], ["Cr", "6c", 0, 0, 0.3337], ["Mn", "3b", 0, 0, 0.5], ["Mn", "18h", 0.1646, 0.8354, 0.2493]], "relaxed_in": "r²SCAN", "starting_structure": "a calculated one from the Alexandria database"}, "values": {"plasma_frequency_eV": 2.53, "rms_fermi_velocity_1e5_m_per_s": 2.31, "resistivity_times_mean_free_path_1e-16_ohm_m2": 19.2, "lowest_plasma_frequency_eV": 2.43, "highest_plasma_frequency_eV": 2.58, "resistivity_times_mean_free_path_along_best_axis_1e-16_ohm_m2": 17.9, "resistivity_times_mean_free_path_along_worst_axis_1e-16_ohm_m2": 22.4, "spin_polarisation_of_current_percent": 1}, "ground_state": {"method": "r²SCAN", "program": "dft", "energy_above_hull_meV_per_atom": 101, "magnetic_order": "ferrimagnetic"}, "notes_on_the_results": {"notes": ["The plasma frequency is 2.58 eV in the ab plane and 2.43 along c, with a root mean square of 2.53.", "The resistivity times λ is 17.9 × 10⁻¹⁶ Ω m² in the ab plane and 22.4 along c, with a harmonic mean of 19.2.", "The mean plasma frequency is 1.80 eV for the majority spin and 1.78 eV for the minority spin, which add in squares. In these sums the two spins have 0.40 and 0.34 states per eV and atom, with root-mean-square velocities of 2.24 and 2.39 × 10⁵ m/s. With one relaxation time, the current's spin polarisation is 1%, in favour of the majority spin."]}, "run_times": {"this_property": ["r²SCAN single point with band energies, 5 runs (12 atoms, 500 k-points, spin-polarised): from 20 s (bands at 48 k-points) to 35 s (bands at 320 k-points) on 16 vCPUs (AMD EPYC), summing to 2.4 min.", "BoltzTraP2, band interpolation and Boltzmann transport, 3 runs (12 atoms, 15 bands): from 4 s (48 irreducible k-points) to 5 s (290 irreducible k-points) on 4 vCPUs (AMD EPYC), summing to 13 s.", "Together these used 38 vCPU-minutes."]}}